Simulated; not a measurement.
{"formula": "C10H6F3N", "space_group": "P2_12_12_1", "property": "electric field gradients and quadrupole couplings", "method": {"name": "r²SCAN+rVV10", "program": "dft", "known_error": "In our tests on 74 crystals, 83 quadrupole couplings of various elements lay typically 10% from the measured ones, and within 25% four times in five, though small ones can be far off."}, "notes": ["The gradients are for atoms at rest. Vzz is the tensor's principal value of largest size. A coupling is the size of eQVzz/h, for the isotope's tabulated quadrupole moment Q (Stone, IAEA, INDC(NDS)-0833, 2021). A site's number counts its element's sites in the structure's order.", "Our tests had no ²H, and no ¹⁴N in a molecule. Where water or a CH₃, NH₃ or NH₄ group turns, a measured coupling is an average, and can be far smaller.", "The remaining notes are on the crystal's structure and ground state.", "In a crystal of molecules, the gap in r²SCAN+rVV10 was typically 35 to 45% narrower than by G₀W₀ in our tests."], "structure": {"cell": {"a": 4.639, "b": 12.535, "c": 13.717}, "sites": [["C", "4a", 0.0102, 0.0871, 0.1208], ["C", "4a", 0.0463, 0.2624, 0.7059], ["C", "4a", 0.0853, 0.697, 0.7275], ["C", "4a", 0.0967, 0.0183, 0.2821], ["C", "4a", 0.0993, 0.5883, 0.1782], ["C", "4a", 0.1519, 0.0175, 0.1812], ["C", "4a", 0.1461, 0.5896, 0.0703], ["C", "4a", 0.1574, 0.2687, 0.9012], ["C", "4a", 0.1916, 0.6596, 0.3402], ["C", "4a", 0.2493, 0.662, 0.2384], ["H", "4a", -0.0105, 0.2557, 0.6297], ["H", "4a", 0.0485, 0.0875, 0.0429], ["H", "4a", 0.2107, 0.9634, 0.3293], ["H", "4a", 0.1975, 0.2724, 0.9794], ["H", "4a", 0.2434, 0.6388, 0.7516], ["H", "4a", 0.1931, 0.0386, 0.6518], ["N", "4a", 0.0327, 0.6988, 0.6302], ["F", "4a", 0.012, 0.5091, 0.0243], ["F", "4a", 0.0469, 0.6813, 0.0298], ["F", "4a", 0.0721, 0.4167, 0.5458]], "relaxed_in": "r²SCAN+rVV10", "starting_structure": "a measured one from the Crystallography Open Database"}, "values": {"sites": {"C1": {"Vzz_1e21_V_per_m2": 3.62, "asymmetry": 0.18}, "C2": {"Vzz_1e21_V_per_m2": 2.8, "asymmetry": 0.29}, "C3": {"Vzz_1e21_V_per_m2": 2.78, "asymmetry": 0.76}, "C4": {"Vzz_1e21_V_per_m2": 3.6, "asymmetry": 0.09}, "C5": {"Vzz_1e21_V_per_m2": -1.68, "asymmetry": 0.46}, "C6": {"Vzz_1e21_V_per_m2": 2.93, "asymmetry": 0.21}, "C7": {"Vzz_1e21_V_per_m2": -4.11, "asymmetry": 0.03}, "C8": {"Vzz_1e21_V_per_m2": 3.37, "asymmetry": 0.38}, "C9": {"Vzz_1e21_V_per_m2": 2.8, "asymmetry": 0.14}, "C10": {"Vzz_1e21_V_per_m2": 3.02, "asymmetry": 0.2}, "H1": {"Vzz_1e21_V_per_m2": 2.86, "asymmetry": 0.08, "isotope": "2H", "quadrupole_coupling_size_MHz": 0.197, "highest_NQR_line_MHz": 0.152}, "H2": {"Vzz_1e21_V_per_m2": 2.8, "asymmetry": 0.05, "isotope": "2H", "quadrupole_coupling_size_MHz": 0.193, "highest_NQR_line_MHz": 0.147}, "H3": {"Vzz_1e21_V_per_m2": 2.8, "asymmetry": 0.06, "isotope": "2H", "quadrupole_coupling_size_MHz": 0.193, "highest_NQR_line_MHz": 0.148}, "H4": {"Vzz_1e21_V_per_m2": 2.64, "asymmetry": 0.08, "isotope": "2H", "quadrupole_coupling_size_MHz": 0.182, "highest_NQR_line_MHz": 0.14}, "H5": {"Vzz_1e21_V_per_m2": 2.81, "asymmetry": 0.07, "isotope": "2H", "quadrupole_coupling_size_MHz": 0.194, "highest_NQR_line_MHz": 0.149}, "H6": {"Vzz_1e21_V_per_m2": 2.89, "asymmetry": 0.06, "isotope": "2H", "quadrupole_coupling_size_MHz": 0.2, "highest_NQR_line_MHz": 0.153}, "N": {"Vzz_1e21_V_per_m2": -9.77, "asymmetry": 0.33, "Vzz_axis": "at 56° to its shortest bond (to C)", "isotope": "14N", "quadrupole_coupling_size_MHz": 4.83, "highest_NQR_line_MHz": 4.02}, "F1": {"Vzz_1e21_V_per_m2": 27.4, "asymmetry": 0.03}, "F2": {"Vzz_1e21_V_per_m2": 27.1, "asymmetry": 0.04}, "F3": {"Vzz_1e21_V_per_m2": 27.3, "asymmetry": 0.04}}}, "ground_state": {"method": "r²SCAN+rVV10", "program": "dft", "energy_above_hull_meV_per_atom": 304, "magnetic_order": "none"}, "notes_on_the_results": {"notes": ["By Löwdin's projections, N's p orbital along the axis of Vzz holds 1.62 electrons, and the two across it 1.14 each on average. These counts move charge from anions to cations, so they compare only between sites with like neighbours, and to about 0.03 electron. In our tests such counts followed large changes of a gradient, but not always those of about 10%.", "The remaining notes are on the crystal's structure and ground state.", "Its volume ends 5% smaller than in the measured structure from which it began. The calculation leaves out thermal and zero-point expansion."]}, "run_times": {"this_property": ["r²SCAN+rVV10 single point with electric field gradients (80 atoms, 48 k-points): 33 s on 16 vCPUs (Intel Xeon).", "r²SCAN+rVV10 single point (80 atoms, 48 k-points): 29 s on 16 vCPUs (AMD EPYC).", "Together these used 17 vCPU-minutes."]}}